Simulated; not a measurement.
{"formula": "CePt2In2", "space_group": "P2_1/m", "property": "magnetic ground state among collinear orders", "method": {"name": "r²SCAN", "program": "dft", "known_error": "On compounds of Ce, Yb and the actinides in our tests, it told rightly whether a magnet has a net moment or is an antiferromagnet in 29 of 41, and gave moments to 30 of 43 that have no magnetic order. Its competing phases and elements may have used any of our builds. Put on one zero, their energies agreed within 0.13 meV per atom in nine of ten, but about one magnetic run in fifty ended in another state."}, "notes": ["The moments are spins alone, and a site's is that within a sphere whose radius is about 0.4 of its atom's shortest bond.", "A label such as Ce1 counts that element's sites, in the structure's order.", "The values with spin–orbit coupling rest on a further run, with no atom moved and the spins started along c. All the others leave it out. A small change in Ce's spin doesn't show that the coupling matters little.", "r²SCAN leaves the 4f electron of trivalent Ce at the Fermi level, which can make an insulator a metal. A partly filled 4f shell has several states in r²SCAN, and a calculation can end in one that is up to 0.1 eV per atom above the lowest.", "r²SCAN can give a metal moments that are too large, or that the real one lacks, and can choose the wrong order.", "The moment on Ce is the spin alone, without the orbital moment, which opposes the spin and is usually larger."], "caution": "Some of these results are doubtful; see the notes after them.", "structure": {"cell": {"a": 10.266, "b": 4.48, "c": 10.315, "beta": 117.06}, "sites": [["Ce", "2e", 0.0454, 0.25, 0.2912], ["Ce", "2e", 0.4017, 0.25, 0.2101], ["Pt", "2e", 0.0703, 0.25, 0.6019], ["Pt", "2e", 0.1607, 0.25, 0.9228], ["Pt", "2e", 0.3767, 0.25, 0.7963], ["Pt", "2e", 0.7071, 0.25, 0.6335], ["In", "2e", 0.4062, 0.25, 0.5394], ["In", "2e", 0.6454, 0.25, 0.0539], ["In", "2e", 0.772, 0.25, 0.3977], ["In", "2e", 0.8828, 0.25, 0.9255]], "relaxed_in": "r²SCAN", "starting_structure": "a calculated one from the Materials Project"}, "values": {"magnetic_order": "antiferromagnetic", "kind_of_order_is_decided_in_this_method": false, "net_moment_μB_per_formula_unit": 0.0, "site_moments_μB": {"Ce1": [0.89, -0.89], "Ce2": [0.92, -0.92]}, "with_spin_orbit": {"sizes_of_spin_moments_μB": {"Ce": 0.87}}, "without_it_on_the_same_k_points": {"sizes_of_spin_moments_μB": {"Ce": 0.91}}, "list_of_orders": [{"order": "the ground state's order (spins opposed in all of the Ce1–Ce2 pairs at 4.13 Å, all of the Ce1–Ce1 pairs at 4.49 Å and all of the Ce1–Ce2 pairs at 6.27 Å)", "energy_meV_per_magnetic_atom": -3.0}, {"order": "spins opposed in all of the Ce1–Ce2 pairs at 4.13 Å, all of the Ce1–Ce1 pairs at 4.49 Å and none of the Ce1–Ce2 pairs at 6.27 Å", "energy_meV_per_magnetic_atom": -2.9}, {"order": "spins opposed in none of the Ce1–Ce2 pairs at 4.13 Å, all of the Ce1–Ce1 pairs at 4.49 Å and all of the Ce1–Ce2 pairs at 6.27 Å", "energy_meV_per_magnetic_atom": -1.9}, {"order": "parallel spins", "energy_meV_per_magnetic_atom": 0}]}, "ground_state": {"method": "r²SCAN", "program": "dft", "energy_above_hull_meV_per_atom": 0}, "notes_on_the_results": {"notes": ["By their coarse meshes of k-points, the list's energies can be several meV off.", "The magnetic order is undecided, since the lowest states are too close to rank with confidence. One of them has a net moment of 0.5 μB per formula unit, and the values are for another. Spins are opposed in all of the Ce1–Ce2 pairs at 4.11 Å and in all of the Ce1–Ce1 pairs at 4.48 Å. The spins form (210) layers 1.1 Å apart, three up and three down.", "This is the lowest state found from 23 collinear starts. The list's distances and energies, per Ce, are from rougher runs with fewer k-points, on the structure relaxed from parallel spins. With the two compared states relaxed and with the full k-points, this state lies 3.4 meV per Ce below parallel spins. The list leaves out further states, from −1.5 up."]}}